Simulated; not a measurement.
{"formula": "Ru2Si3", "space_group": "Pbcn", "property": "dielectric response", "method": {"name": "r²SCAN perturbation theory, at 0 K", "program": "dft", "known_error": "In our tests against measurements, in r²SCAN, electronic permittivities over 5, in transition metals' compounds, were typically 16% too high (12 crystals), and static ones over 40 were from 6 to 130% too high, the largest worst (8, mostly measured at room temperature)."}, "notes": ["In our tests on crystals that have gaps under 1.5 eV and no Pb or Bi, the electronic permittivity was up to 40% off.", "The indices and the reflectance, at normal incidence, hold well below the gap and above the vibrations, and the polarisability is by Clausius and Mossotti's relation. A single permittivity is a mean over directions, and the single index and the reflectance follow from the mean electronic permittivity. The principal indices are listed lowest first, and the birefringence is their spread.", "Tensors have x along a and y in the plane of a and b, and a Born tensor is that of the atom at its site's listed position, with a row for each direction of the field. An element's sites are numbered in the structure's order.", "The listed frequencies are harmonic, at Γ and transverse, with each degenerate set given once. Stability away from Γ wasn't calculated.", "The remaining notes are on the crystal's structure and ground state.", "In an intermetallic compound, boride, carbide or silicide of a transition metal, the gap in r²SCAN can be too wide as well as too narrow."], "caution": "Some of these results are doubtful; see the notes after them.", "values": {"static_permittivity": 61.8, "electronic_permittivity": 18.7, "ionic_permittivity": 43.1, "refractive_index": 4.32, "principal_refractive_indices": [4.242, 4.251, 4.467], "birefringence": 0.225, "reflectance_below_the_gap": 0.39, "electronic_polarisability_Å3_per_formula_unit": 14.0, "static_permittivity_tensor": [[59.2, 0, 0], [0, 80.9, 0], [0, 0, 45.2]], "electronic_permittivity_tensor": [[18.1, 0, 0], [0, 20.0, 0], [0, 0, 18.0]], "born_charges_e": [{"site": "Ru1", "mean": -5.82, "tensor": [[-5.27, 0, -0.58], [0, -6.2, 0], [-0.75, 0, -5.97]]}, {"site": "Ru2", "mean": -5.91, "tensor": [[-6.16, 0, 0.45], [0, -5.64, 0], [0.3, 0, -5.94]]}, {"site": "Ru3", "mean": -6.33, "tensor": [[-6.13, -0.53, -0.11], [0.02, -6.92, -0.08], [-0.29, -0.16, -5.93]]}, {"site": "Si1", "mean": 4.05, "tensor": [[3.94, 0.38, 0.31], [0.61, 4.28, -0.66], [0.21, -0.32, 3.92]]}, {"site": "Si2", "mean": 4.19, "tensor": [[4.09, -0.27, -0.02], [-0.58, 4.36, -0.19], [-0.26, -0.31, 4.14]]}, {"site": "Si3", "mean": 3.95, "tensor": [[3.82, 0.48, 0.17], [0.47, 4.21, -0.19], [0.32, -0.19, 3.83]]}], "infrared_active_frequencies_cm-1": [93, 95, 97, 121, 137, 154, 160, 168, 170, 173, 189, 193, 201, 204, 219, 224, 231, 243, 256, 259, 261, 265, 274, 287, 291, 310, 314, 318, 322, 327, 336, 342, 349, 375, 411, 423, 433, 437, 443, 447, 448, 488, 498], "permittivity_that_each_adds": [4.94, 16.8, 1.11, 2.6, 0.91, 0.82, 0.0, 0.1, 0.48, 0.67, 0.0, 1.19, 0.2, 0.43, 2.47, 0.48, 0.42, 0.14, 0.21, 0.32, 0.0, 0.01, 0.73, 0.06, 0.0, 0.02, 1.35, 1.86, 0.07, 0.37, 0.41, 0.0, 0.03, 0.01, 0.09, 0.0, 2.22, 0.43, 0.64, 0.47, 0.04, 0.0, 0.02], "other_optical_frequencies_cm-1": [75, 78, 84, 101, 112, 129, 129, 140, 140, 151, 158, 164, 186, 186, 190, 191, 198, 201, 202, 214, 214, 219, 219, 220, 223, 225, 229, 234, 235, 235, 236, 240, 247, 255, 261, 261, 270, 271, 273, 285, 286, 287, 290, 294, 300, 303, 312, 312, 318, 322, 343, 344, 349, 350, 359, 364, 369, 371, 376, 416, 421, 426, 426, 435, 439, 446, 458, 462, 488, 489, 489, 497, 500, 513], "highest_polar_longitudinal_frequency_cm-1": 515}, "structure": {"cell": {"a": 11.084, "b": 8.946, "c": 5.536}, "sites": [["Ru", "4c", 0, 0.0399, 0.25], ["Ru", "4c", 0, 0.5761, 0.25], ["Ru", "8d", 0.2456, 0.1877, 0.2372], ["Si", "8d", 0.0739, 0.2062, 0.9428], ["Si", "8d", 0.1328, 0.3972, 0.3964], ["Si", "8d", 0.1792, 0.0631, 0.5869]], "relaxed_in": "r²SCAN", "starting_structure": "a calculated one from the Materials Project"}, "ground_state": {"method": "r²SCAN", "program": "dft", "energy_above_hull_meV_per_atom": 0, "magnetic_order": "none"}, "notes_on_the_results": {"notes": ["The k-mesh may be coarse for the vibrations. It wasn't refined further, since a small error in their forces would change the static permittivity by under 4%.", "The least direct gap is only 0.66 eV in r²SCAN, whose gaps are usually too narrow, so the electronic permittivity and the figures that follow from it may be too large. In our tests r²SCAN's ε∞ was 7% above measurement in GaAs, but 29% in Cu₂O, whose band edge has d states.", "Of the 43.1 that the ions add to the mean permittivity, 16.8 comes from the vibration at 95 cm⁻¹ (kinetic energy 86% Si and 14% Ru) and 4.94 from that at 93 cm⁻¹ (65% Ru and 35% Si). The polar vibrations' mean frequency, weighted by what each adds and taken over inverse squares, is 119 cm⁻¹.", "The lowest optical vibration's kinetic energy is 85% Si and 15% Ru, and the highest one's 96% Si.", "The structure's symmetry forbids piezoelectricity.", "The remaining notes are on the crystal's structure and ground state.", "Learned potentials relaxed some other structures of this formula and put them higher, and DFT didn't calculate them, so one may still be lower."]}, "run_times": {"this_property": ["r²SCAN DFPT Γ-point phonons, permittivity and Born charges with their ground state (40 atoms, 90 k-points, further k-points of its own for the field's response): 9.1 min on 16 vCPUs (AMD EPYC)."]}}